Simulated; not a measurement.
{"material": "Cmcm Fe₃Al₂Si₄(021) on I4/mmm In(001)", "family": "joints between two conductors", "design": {"substrate": "In", "film": "Fe3Al2Si4", "fit": 1}, "method": "One abrupt interface between two stoichiometric slabs in vacuum, at 0 K, with the film strained to the substrate. Indices are on the axes of each space group's standard setting. Each crystal was relaxed beforehand in r²SCAN+rVV10 in VASP. The learned potential PET-MAD ranked its faces and endings, and with D3 chose the arrangement, and but for magnetic metals and some other magnets set the film's thinning and inner displacements and each slab's far face, which DFT holds as they are. r²SCAN+rVV10 in our DFT code (PAW, 480 eV, dipole correction) relaxed up to 6 Å on each side of the interface, and the same atoms of each slab alone, for up to three pairs of endings. The values are those of the pair with the highest work of separation less the cost of its two cuts, which is the potential's less what the bare slabs gain in DFT.", "check_against_measurements": {"summary": "The works were compared with published values for 30 pairs. The 6 pairs of solid elements, whose values rest on estimated surface energies, were 0.27 J/m² off (root mean square), but the 24 of a metal on a carbide, nitride or boride, mostly measured as liquid drops and then raised by 28% (the median by which the solid metals' calculated surface energies exceed their liquids' measured surface tensions), were 1.3 J/m² too high on average, and their differences hardly beat predicting none (1.15 against 1.26 J/m²). The work functions of 41 faces, nearly all of elements, were 0.31 eV off, and 0.11 eV too low on average. Works between other compounds, and the distance, are unchecked. About a fifth of the library was added after this comparison: most of its magnets, ordered alloys and semimetals, every crystal of over 24 atoms, and those with Pr, Nd or a noble gas.", "properties": {"work of separation": {"bar": "missed, with an error in a change of 1.18 J/m², against a bar of 0.45 and 1.44 for predicting no change", "least_change_taken_as_resolved": "1.45 J/m²"}, "contact potential": {"bar": "missed, with an error in a change of 0.41 eV, against a bar of 0.30 and 0.82 for predicting no change", "least_change_taken_as_resolved": "0.45 eV"}}}, "warnings": ["Nothing tests how far the two crystals would react in time, or whether this interface could be grown. Other faces, endings or oxygen contents can give very different values."], "caution": "Some of these results are doubtful; see the notes after them.", "substrate": {"formula": "In", "space_group": "I4/mmm", "face": "(001)", "cells_in_the_ending": 1, "outer_planes_before_relaxing": "In, In at 2.4 Å", "bare_work_function_eV": 4.14}, "film": {"formula": "Fe3Al2Si4", "space_group": "Cmcm", "face": "(021)", "cells_in_the_ending": 1, "outer_planes_before_relaxing": "Fe, FeSi₂ at 0.4 Å, AlSi at 0.8 Å, Si at 1.6 Å", "on_the_relaxed_bare_face": "each element's outermost atom lies at a depth of 0.0 Å for Fe, 0.2 Å for Si and 0.6 Å for Al", "note": "The lattice lengths are the unstrained crystal's, and the bare levels the strained film's.", "bare_work_function_eV": 4.64}, "fit": "2 cells of Fe₃Al₂Si₄(021) on 8 of In(001), with [100] along [120], in 87.5 Å² and 148 atoms; the film is strained by +3.4% and +0.2% in the plane and −1.3% along its normal", "values": {"work_of_separation_J_per_m2": 1.84, "shortest_distance_across_A": 2.55, "contact_potential_eV": 0.5}, "standard_errors": {"work_of_separation_J_per_m2": 0.03, "contact_potential_eV": 0.14, "shortest_distance_across_A": 0.08}, "definitions": {"work_of_separation_J_per_m2": "The energy to part the interface into two relaxed slabs, with the film still strained.", "shortest_distance_across_A": "The shortest distance between an atom of the substrate and one of the film.", "contact_potential_eV": "The film's work function less the substrate's, on the bare faces that join.", "standard_errors": "Rough allowances for tied endings, a field in a slab, charge in r²SCAN's bands or a semimetal's gap on the k-mesh. They aren't statistical, and leave out the method's own error."}, "search": ["the learned potential PET-MAD, with D3's dispersion, relaxed 30 placings of 3 pairs of endings, and has a work of separation of 2.05 J/m² for this one", "Fe₃Al₂Si₄ ends, before relaxing and in one cell of its face, in Fe, FeSi₂ at 0.4 Å, AlSi at 0.8 Å, Si at 1.6 Å"], "other_endings": ["in the same DFT with Fe₃Al₂Si₄ ending in FeAl, Si at 0.3 Å, Si at 1.0 Å, FeAl₂ at 1.6 Å, which ranks 0.04 J/m² behind: contact potential +0.23 eV and work of separation 1.79 J/m², with a bare work function of 4.37 eV for Fe₃Al₂Si₄ and Fe–In nearest across (its joined cell's furthest atom, of In, moved 2.11 Å; less sure, for a rearranged joined cell and a slab that may have changed form)", "in the same DFT with Fe₃Al₂Si₄ ending in Si₂, Fe at 0.4 Å, Fe at 1.2 Å, FeSi₂ at 1.7 Å, which ranks 0.06 J/m² behind: contact potential +0.77 eV and work of separation 1.76 J/m², with a bare work function of 4.92 eV for Fe₃Al₂Si₄ and Fe–In nearest across (its joined cell's furthest atom, of In, moved 1.55 Å; less sure, for a rearranged joined cell and a slab that may have changed form)", "another pair of endings ties with the first, in this ranking or in the potential's alone, so its values could have come first"], "bonding": "shortest distance across 2.55 Å (Fe–In, the film's atom first); contacts within 1.17 times their covalent radii and 0.7 Å of both atoms' shortest: Fe–In 11.4 per nm² at 2.55–2.84 Å, Si–In 10.3 per nm² at 2.82–2.96 Å, Al–In 2.3 per nm² at 2.89–3.06 Å", "structure": {"cell_A": [[3.307, 6.614, 0.0], [-9.921, 6.614, 0.0], [0.0, 0.0, 40.32]], "symbols": "In In In In In In In In In In In In In In In In In In In In In In In In In In In In In In In In In In In In In In In In Fe Si Si Fe Al Si Si Fe Al Al Fe Si Si Al Fe Si Si Fe Fe Si Si Fe Al Si Si Fe Al Al Fe Si Si Al Fe Si Si Fe Fe Si Si Fe Al Si Si Fe Al Al Fe Si Si Al Fe Si Si Fe Fe Si Si Fe Al Si Si Fe Al Al Fe Si Si Al Fe Si Si Fe Fe Si Si Fe Al Si Si Fe Al Al Fe Si Si Al Fe Si Si Fe Fe Si Si Fe Al Si Si Fe Al Al Fe Si Si Al Fe Si Si Fe", "substrate_atoms": 40, "positions_from_the_learned_potential_A": [[-6.61, 6.61, 7.4], [-4.96, 8.26, 9.75], [-6.61, 6.61, 12.11], [-5.11, 8.08, 14.68], [-5.42, 6.29, 17.26], [-6.61, 9.92, 7.4], [-4.96, 11.57, 9.75], [-6.61, 9.92, 12.11], [-4.75, 11.12, 14.6], [-7.4, 9.26, 16.88], [-3.31, 3.31, 7.4], [-1.65, 4.96, 9.75], [-3.31, 3.31, 12.11], [-1.83, 5.24, 14.39], [-3.72, 3.44, 17.04], [-3.31, 6.61, 7.4], [-1.65, 8.26, 9.75], [-3.31, 6.61, 12.11], [-1.72, 8.41, 14.59], [-2.0, 6.59, 17.24], [-3.31, 9.92, 7.4], [-4.96, 4.96, 9.75], [-3.31, 9.92, 12.11], [-4.96, 4.97, 14.52], [-3.62, 9.47, 17.18], [-6.61, 13.23, 7.4], [-8.27, 8.26, 9.75], [0.0, 0.0, 12.11], [-8.35, 7.86, 14.46], [-5.91, 12.54, 16.85], [0.0, 3.31, 7.4], [1.65, 4.96, 9.75], [0.0, 3.31, 12.11], [1.76, 4.85, 14.4], [-0.47, 3.73, 16.45], [0.0, 6.61, 7.4], [-1.65, 1.65, 9.75], [0.0, 6.61, 12.11], [-1.61, 1.81, 14.18], [0.95, 7.13, 16.6], [-3.88, 7.56, 32.92], [-1.76, 8.6, 32.74], [-4.26, 9.78, 32.53], [0.51, 3.5, 32.45], [-7.05, 8.98, 32.28], [-0.06, 5.78, 32.2], [2.26, 4.7, 31.56], [-0.04, 7.81, 31.16], [-2.44, 6.89, 31.02], [-4.84, 7.99, 30.8], [-5.61, 10.39, 30.67], [2.05, 6.84, 30.24], [-7.07, 9.04, 29.52], [-0.26, 5.9, 29.49], [2.14, 4.74, 29.21], [-1.12, 8.35, 29.19], [-3.96, 9.61, 29.1], [-3.56, 7.36, 28.71], [-5.81, 10.49, 27.98], [-5.4, 8.24, 27.58], [-8.3, 9.54, 27.56], [-1.57, 6.5, 27.48], [0.78, 5.36, 27.19], [-2.29, 8.82, 27.18], [0.15, 7.71, 26.46], [-3.72, 7.46, 26.03], [-4.53, 9.87, 25.82], [-6.9, 10.97, 25.79], [0.55, 3.46, 25.57], [-1.67, 6.52, 25.15], [0.76, 5.41, 24.43], [-2.3, 8.86, 24.42], [0.06, 7.73, 24.13], [-4.79, 7.99, 24.04], [-7.7, 9.3, 24.02], [-5.65, 10.35, 23.64], [2.03, 6.87, 22.89], [-7.49, 11.24, 22.49], [-0.37, 5.88, 22.39], [-3.67, 9.5, 22.42], [-1.26, 8.32, 22.11], [-6.02, 8.53, 22.1], [-3.56, 7.4, 21.42], [-5.84, 10.47, 20.89], [-8.27, 9.53, 20.8], [0.92, 7.35, 20.6], [-1.49, 6.43, 20.44], [-3.77, 9.54, 20.14], [-1.51, 8.49, 19.4], [-5.97, 8.56, 19.29], [-3.66, 7.44, 19.12], [-7.3, 11.12, 19.03], [0.32, 5.55, 18.85], [0.52, 3.19, 18.71], [-5.53, 4.25, 32.92], [-3.42, 5.29, 32.74], [-5.91, 6.48, 32.53], [2.16, 6.81, 32.45], [-5.4, 12.28, 32.28], [-1.71, 2.47, 32.2], [0.61, 1.39, 31.56], [-1.7, 4.5, 31.16], [-4.09, 3.58, 31.02], [-6.49, 4.68, 30.8], [-7.27, 7.08, 30.67], [0.39, 3.54, 30.24], [-5.42, 12.34, 29.52], [-1.92, 2.59, 29.49], [0.48, 1.43, 29.21], [-2.77, 5.04, 29.19], [-5.61, 6.3, 29.1], [-5.21, 4.05, 28.71], [-7.47, 7.18, 27.98], [-7.06, 4.93, 27.58], [-6.64, 12.85, 27.56], [-3.23, 3.19, 27.48], [-0.87, 2.06, 27.19], [-3.94, 5.51, 27.18], [-1.51, 4.41, 26.46], [-5.38, 4.15, 26.03], [-6.19, 6.57, 25.82], [-8.56, 7.66, 25.79], [2.21, 6.77, 25.57], [-3.32, 3.21, 25.15], [-0.89, 2.1, 24.43], [-3.95, 5.56, 24.42], [-1.6, 4.42, 24.13], [-6.44, 4.68, 24.04], [-6.04, 12.6, 24.02], [-7.3, 7.04, 23.65], [0.37, 3.56, 22.89], [-9.13, 7.93, 22.51], [-2.08, 2.59, 22.44], [-5.3, 6.2, 22.44], [-2.9, 5.04, 22.12], [-7.7, 5.19, 22.09], [-5.23, 4.09, 21.43], [-7.42, 7.14, 20.96], [-6.58, 12.87, 20.8], [-0.77, 4.0, 20.61], [-3.22, 3.14, 20.49], [-5.4, 6.22, 20.16], [-3.16, 5.14, 19.4], [-7.62, 5.23, 19.29], [-5.35, 4.15, 19.1], [-8.65, 7.68, 19.1], [-1.68, 2.43, 18.84], [2.4, 6.87, 18.71]], "relaxed_positions_A": [[-6.61, 6.61, 7.4], [-4.96, 8.26, 9.75], [-6.61, 6.61, 12.11], [-5.38, 7.94, 14.65], [-5.4, 6.35, 17.37], [-6.61, 9.92, 7.4], [-4.96, 11.57, 9.75], [-6.61, 9.92, 12.11], [-4.59, 10.85, 14.88], [-7.36, 9.16, 16.97], [-3.31, 3.31, 7.4], [-1.65, 4.96, 9.75], [-3.31, 3.31, 12.11], [-1.73, 5.18, 14.4], [-3.55, 3.42, 17.32], [-3.31, 6.61, 7.4], [-1.65, 8.26, 9.75], [-3.31, 6.61, 12.11], [-1.72, 8.38, 14.63], [-1.94, 6.57, 17.37], [-3.31, 9.92, 7.4], [-4.96, 4.96, 9.75], [-3.31, 9.92, 12.11], [-4.78, 4.88, 14.71], [-3.48, 9.41, 17.29], [-6.61, 13.23, 7.4], [-8.27, 8.26, 9.75], [0.0, 0.0, 12.11], [-8.53, 7.76, 14.6], [-5.95, 12.55, 16.88], [0.0, 3.31, 7.4], [1.65, 4.96, 9.75], [0.0, 3.31, 12.11], [1.92, 4.69, 14.61], [-0.46, 3.82, 16.64], [0.0, 6.61, 7.4], [-1.65, 1.65, 9.75], [0.0, 6.61, 12.11], [-1.62, 1.75, 14.26], [0.96, 7.26, 16.78], [-3.82, 7.56, 33.08], [-1.7, 8.6, 32.89], [-4.2, 9.78, 32.68], [0.56, 3.5, 32.6], [-6.99, 8.98, 32.43], [0.0, 5.78, 32.35], [2.32, 4.7, 31.72], [0.02, 7.81, 31.31], [-2.38, 6.89, 31.18], [-4.78, 7.98, 30.96], [-5.55, 10.38, 30.82], [2.11, 6.84, 30.39], [-7.01, 9.04, 29.67], [-0.2, 5.89, 29.65], [2.2, 4.74, 29.36], [-1.06, 8.35, 29.35], [-3.9, 9.61, 29.25], [-3.5, 7.36, 28.87], [-5.75, 10.49, 28.13], [-5.34, 8.24, 27.73], [-8.24, 9.54, 27.72], [-1.51, 6.49, 27.63], [0.84, 5.36, 27.34], [-2.23, 8.81, 27.33], [0.21, 7.71, 26.61], [-3.67, 7.45, 26.19], [-4.47, 9.87, 25.97], [-6.84, 10.96, 25.94], [0.61, 3.46, 25.73], [-1.61, 6.52, 25.31], [0.82, 5.41, 24.59], [-2.24, 8.86, 24.58], [0.12, 7.73, 24.28], [-4.73, 7.99, 24.19], [-7.64, 9.3, 24.18], [-5.58, 10.35, 23.78], [2.1, 6.86, 23.03], [-7.42, 11.24, 22.66], [-0.32, 5.9, 22.55], [-3.58, 9.5, 22.53], [-1.19, 8.35, 22.25], [-5.94, 8.51, 22.24], [-3.48, 7.4, 21.52], [-5.74, 10.46, 21.05], [-8.18, 9.54, 20.95], [0.97, 7.35, 20.72], [-1.45, 6.45, 20.57], [-3.7, 9.55, 20.24], [-1.42, 8.49, 19.51], [-5.93, 8.57, 19.41], [-3.62, 7.47, 19.22], [-7.15, 11.07, 19.23], [0.37, 5.59, 19.0], [0.76, 3.36, 18.83], [-5.47, 4.25, 33.08], [-3.36, 5.29, 32.89], [-5.85, 6.47, 32.68], [2.22, 6.81, 32.6], [-5.34, 12.28, 32.43], [-1.65, 2.47, 32.35], [0.67, 1.39, 31.72], [-1.64, 4.5, 31.31], [-4.03, 3.58, 31.18], [-6.43, 4.68, 30.96], [-7.21, 7.08, 30.82], [0.45, 3.53, 30.39], [-5.36, 12.34, 29.67], [-1.86, 2.59, 29.65], [0.54, 1.43, 29.36], [-2.71, 5.04, 29.35], [-5.55, 6.3, 29.25], [-5.15, 4.05, 28.87], [-7.41, 7.18, 28.13], [-7.0, 4.93, 27.73], [-6.58, 12.85, 27.72], [-3.17, 3.19, 27.63], [-0.81, 2.06, 27.34], [-3.88, 5.51, 27.33], [-1.45, 4.4, 26.61], [-5.32, 4.15, 26.19], [-6.13, 6.57, 25.97], [-8.5, 7.66, 25.94], [2.27, 6.77, 25.73], [-3.26, 3.21, 25.31], [-0.83, 2.1, 24.59], [-3.89, 5.56, 24.58], [-1.54, 4.42, 24.28], [-6.38, 4.68, 24.19], [-5.98, 12.6, 24.18], [-7.23, 7.05, 23.78], [0.45, 3.56, 23.03], [-9.07, 7.93, 22.66], [-1.98, 2.59, 22.55], [-5.23, 6.19, 22.54], [-2.84, 5.04, 22.25], [-7.6, 5.2, 22.24], [-5.14, 4.09, 21.51], [-7.39, 7.15, 21.07], [-6.53, 12.85, 20.95], [-0.69, 4.03, 20.72], [-3.12, 3.14, 20.58], [-5.35, 6.25, 20.27], [-3.07, 5.16, 19.53], [-7.59, 5.28, 19.42], [-5.29, 4.19, 19.21], [-8.82, 7.77, 19.23], [-1.29, 2.29, 18.97], [2.42, 6.66, 18.83]], "largest_force_eV_per_A": 0.058}, "notes_on_the_results": {"warnings": ["The joined cell has rearranged, moving an atom of In in In by 1.5 Å, and another search could end elsewhere.", "The calculated cell of In differs in shape from its measured one by over 5%, so the fit and the strains may not be the real crystal's.", "In the joined cell, through much of the slab of In, some distances between neighbours have changed by about 0.5 Å beyond any strain, so it may no longer have the structure that is named."]}, "run_times": ["structure search with the learned potential PET-MAD and D3 (148 atoms): 259 s on 16 vCPUs (AMD EPYC).", "r²SCAN+rVV10 relaxation of a slab in our DFT code, 7 runs (40 to 148 atoms): 28 to 1,136 s each on 16 vCPUs (Intel Xeon).", "r²SCAN+rVV10 single point of a slab in our DFT code, 7 runs (40 to 148 atoms): 38 to 620 s each on 16 vCPUs (Intel Xeon)."]}